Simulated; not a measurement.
{"formula": "BaYCuTe3", "space_group": "Cmcm", "property": "electronic permittivity and Born charges", "method": {"name": "HSE06 perturbation theory, with the ions held, on the structure from r²SCAN+rVV10", "program": "dft", "known_error": "In our tests of HSE06 on 19 crystals without moments, the electronic permittivity was typically 2% from the measured one, and at worst 35% too low."}, "notes": ["Those differ slightly, which adds to the error of any difference between the runs, and can by itself fail a check.", "The indices and the reflectance, at normal incidence, hold well below the gap and above the vibrations, and the polarisability is by Clausius and Mossotti's relation. A single permittivity is a mean over directions, and the single index and the reflectance follow from the mean electronic permittivity. The principal indices are listed lowest first, and the birefringence is their spread.", "Tensors have x along a and y in the plane of a and b, and a Born tensor is that of the atom at its site's listed position, with a row for each direction of the field. An element's sites are numbered in the structure's order.", "The structure's stability wasn't tested in HSE06.", "The values leave out spin–orbit coupling.", "The remaining notes are on the crystal's structure and ground state.", "r²SCAN+rVV10 puts Cu's and Ag's filled d levels too high, so such a compound's gap is typically 0.6 to 1.1 eV too narrow, and can close.", "With spin–orbit coupling a gap in r²SCAN+rVV10 is usually too narrow, so it needn't be nearer the real one than the gap without."], "caution": "Some of these results are doubtful; see the notes after them.", "structure": {"cell": {"a": 4.41, "b": 14.79, "c": 11.355}, "sites": [["Ba", "4c", 0, 0.2507, 0.25], ["Y", "4a", 0, 0, 0], ["Cu", "4c", 0, 0.5334, 0.25], ["Te", "4c", 0, 0.9306, 0.25], ["Te", "8f", 0, 0.3625, 0.5613]], "relaxed_in": "r²SCAN+rVV10", "starting_structure": "a measured one from the Crystallography Open Database"}, "values": {"electronic_permittivity": 7.6, "refractive_index": 2.76, "principal_refractive_indices": [2.652, 2.807, 2.81], "birefringence": 0.158, "reflectance_below_the_gap": 0.219, "electronic_polarisability_Å3_per_formula_unit": 30.4, "electronic_permittivity_tensor": [[7.88, 0, 0], [0, 7.03, 0], [0, 0, 7.9]], "born_charges_e": [{"site": "Ba", "mean": 2.97, "tensor": [[2.64, 0, 0], [0, 3.56, 0], [0, 0, 2.7]]}, {"site": "Y", "mean": 3.72, "tensor": [[4.32, 0, 0], [0, 2.4, 0.28], [0, 0.3, 4.45]]}, {"site": "Cu", "mean": 0.6, "tensor": [[0.69, 0, 0], [0, 0.47, 0], [0, 0, 0.63]]}, {"site": "Te1", "mean": -2.4, "tensor": [[-1.99, 0, 0], [0, -2.0, 0], [0, 0, -3.2]]}, {"site": "Te2", "mean": -2.45, "tensor": [[-2.83, 0, 0], [0, -2.22, 0.26], [0, 0.38, -2.29]]}]}, "ground_state": {"method": "r²SCAN+rVV10", "program": "dft", "energy_above_hull_meV_per_atom": 0, "magnetic_order": "none"}, "notes_on_the_results": {"notes": ["The field's k-mesh was a little too coarse. So HSE06's response is corrected by two thirds of the change that r²SCAN shows from that mesh to a converged one, since HSE06's electronic permittivity changed by about that share in our tests. Uncorrected, the mean electronic permittivity is 7.36.", "Where the gap without exact exchange is narrow or closed, as it is here, HSE06's electronic permittivity can be far off."]}, "run_times": {"this_property": ["HSE06 single point (12 atoms, 24 k-points): 36 s on 16 vCPUs (AMD EPYC).", "HSE06 DFPT permittivity and Born charges with their ground state (12 atoms, 24 k-points): 19 min on 32 vCPUs (AMD EPYC).", "r²SCAN DFPT permittivity and Born charges with their ground state (12 atoms, 24 k-points): 1.9 min on 16 vCPUs (AMD EPYC).", "r²SCAN DFPT permittivity and Born charges with their ground state (12 atoms, 80 k-points, 605-point k-mesh for the density and further k-points of its own for the field's response): 2.6 min on 16 vCPUs (AMD EPYC).", "Together these used 12 vCPU-hours."]}}